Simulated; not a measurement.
{"film": "amorphous SiO₂ with one OH group to six Si", "gas": "HBr", "bond": "Si–OH", "reaction": "Si–OH + HBr → Si–Br + H₂O", "method": "Plane-wave PAW DFT in VASP 6.6.1, at Γ, in fixed periodic cells with one molecule and no spin. The learned potential PET-MAD, with D3(BJ), proposed paths from each bond's roomiest sides, chose the bonds that DFT repeats, and chose the optimiser's steps. r²SCAN+rVV10 converged every minimum and saddle on its own forces at 400 eV, and relaxed down both sides of each saddle. Vibrations, and the energies that an outcome or a doubt quotes, are also at those settings. The other energies are single points at those structures, at 600 eV and with harder PAW datasets for most non-metals, in r²SCAN+rVV10, r²SCAN, rev-vdW-DF2 and PBE0-D3(BJ), of which the last three may prefer other structures. The top and the products were also tried as a triplet and with opposed spins, in r²SCAN+rVV10.", "cells": "The film is modelled by 5 periodic cells, with no surface, which were chosen from 12 for a low energy and a wide gap. Each was built from chosen groups, with no dangling bond, by Wooten, Winer and Weaire's bond switching on our own rough springs, at a chosen 2.15 g/cm³, so its chemistry is assumed, and a deposited film has more defects. The learned potential PET-MAD-S 1.6 then relaxed each, with or without a brief anneal, and kept whichever of 60 or more local disturbances lowered it, and r²SCAN+rVV10 relaxed it to zero stress. This record uses 5 of them, with their atoms relaxed again in VASP.", "atoms_in_a_cell": {"Si": 36, "O": 75, "H": 6}, "check_against_measurements": "These reactions missed our check against the literature, which is thin, and covers only H₂O and H₂ at Si–O, Ge–O, Si–Si and Si–N. With zero-point energies, r²SCAN+rVV10's lowest energies of reaction were 0.5 to 1.6 eV under four measured enthalpies, in silica, a sodium silicate and amorphous silicon, with one sign right. That mean error of 1.1 eV, or 530% of their size, misses both our first mark of 35% and the looser 0.3 eV that replaced it. Looking afterwards, we found each measured value between our lowest and typical ones, so these quickly made cells' most strained bonds are probably weaker than those that such measurements see. Only two of three measured orders were right, as H₂ came out harder to free from silicon than from its nitride. Two barriers met their mark of 25% on average, which says little: H₂'s release from silicon was 36% too high, and SiO₂'s typical barrier for H₂O matched a value that a model only extrapolates from the growth of cracks.", "known_errors": "In 14 such reactions of small molecules, all four functionals put the top too low against CCSD(T), by 0.16 to 0.23 eV on average (12 to 18%). So their agreement doesn't bound the error, and a rate may be 10³ to 10⁴ times too high at 25 °C, though tunnelling would raise the true one. Their energies of reaction were 0.03 to 0.05 eV off (4 to 8%). At 26 bonds in films, none of them a sulphide or selenide, our second DFT code agreed in r²SCAN+rVV10 to about 0.01 eV (1 to 2%). So did a 2×2×2 mesh, but for In₂O₃ and silicon's Si–Si, where it was 0.05 to 0.08 eV higher (3 to 13%). The search can miss the molecule's lowest pose near a bond, which leaves a barrier too low. The rest is by the learned potential. In a cell twice as wide, tops moved by 0.05 eV on average (3%) and products by 0.08 eV (13%), mostly down. The choice of random bonds leaves a typical value unsure by about 0.2 eV (11% of a top, and 27% of an energy of reaction), and a lowest value depends on these cells' few most strained bonds. In eight cases of silicon's compounds with no metal, a search with twice the effort moved no lowest or median top or energy of reaction by over 0.07 eV (7% of their mean size).", "definitions": "The molecule H–Y splits across one of the film's bonds M–X, to give M–Y and X–H. Here M is Si, X is O, and Y is the molecule's Br. Energies over the free gas include the strain of making room in a cell of fixed volume, which a surface would spare, and which can outweigh the bonds' own energies in a dense film or for a large molecule. The molecule reacts alone, inside the film. A second molecule, a surface, a charge or a radical can lower the barrier greatly. Other reactions, as where H goes to an atom that isn't bonded to M, weren't searched, and may be easier or end lower. These products too may lie lower once they have moved further apart. The top is the path's highest saddle, and the barrier counts from the lowest minimum found before it, which is usually the intact molecule near the bond or bound to M. Its way through the film to that minimum isn't included, and may be the slower step. The potential also proposed other forms of the molecule and of the products near the path's two ends, and the ways between those and the path weren't followed. The energy of reaction is that of the products' lowest form found, with the molecule that leaves taken to the gas. Where the film relaxed lower once the gas was taken away, energies count from that. Rates are for one bond, by harmonic transition-state theory, with no tunnelling or back reaction. Only the molecule, M, X and X's own H vibrate, none more softly than 60 cm⁻¹. A prefactor goes with the barrier as given, and so holds the zero-point term. The rate at 1 bar is the rate once there times the chance that a molecule is there, in equilibrium with an ideal gas, and free energies have each gas at 1 bar. The film needn't last at these temperatures.", "search": "The cells have 30 such bonds. The potential searched 30 at random. At the random ones it found a saddle at 28, products that didn't last at 1 and the molecule splitting at another bond first at 1. Those counts aren't DFT's.", "summary_eV": {"the lowest top over the free gas": {"r²SCAN+rVV10": 0.59, "r²SCAN": 0.93, "rev-vdW-DF2": 0.62, "PBE0-D3(BJ)": 0.57}, "the barrier at the bond with the lowest top": {"r²SCAN+rVV10": 0.78, "r²SCAN": 0.79, "rev-vdW-DF2": 0.71, "PBE0-D3(BJ)": 0.74}, "the lowest energy of reaction": {"r²SCAN+rVV10": 0.18, "r²SCAN": 0.3, "rev-vdW-DF2": 0.12, "PBE0-D3(BJ)": 0.06}, "a typical top over the free gas": {"r²SCAN+rVV10": 0.97, "r²SCAN": 1.32, "rev-vdW-DF2": 1.02, "PBE0-D3(BJ)": 0.99, "note": "It's over 3 bonds. A doubt at one of them: With the gas taken from the path's start, the film relaxes to a form 0.10 eV over its first, so energies over the bare film may be too high by as much, and the barrier off by as much. The path's stretches weren't all joined by saddles' own descents, so it may have a further hump. A doubt at one of them: The path's stretches weren't all joined by saddles' own descents, so it may have a further hump."}, "a typical barrier": {"r²SCAN+rVV10": 0.98, "r²SCAN": 1.0, "rev-vdW-DF2": 0.99, "PBE0-D3(BJ)": 0.98, "note": "It's over 3 bonds. A doubt at one of them: With the gas taken from the path's start, the film relaxes to a form 0.10 eV over its first, so energies over the bare film may be too high by as much, and the barrier off by as much. The path's stretches weren't all joined by saddles' own descents, so it may have a further hump. A doubt at one of them: The path's stretches weren't all joined by saddles' own descents, so it may have a further hump."}, "a typical energy of reaction": {"r²SCAN+rVV10": 0.53, "r²SCAN": 0.67, "rev-vdW-DF2": 0.53, "PBE0-D3(BJ)": 0.42, "note": "It's over 3 bonds. A doubt at one of them: With the gas taken from the path's start, the film relaxes to a form 0.10 eV over its first, so energies over the bare film may be too high by as much, and the barrier off by as much."}}, "methods_agree_on": {"the sign of the lowest energy of reaction": true, "the sign of a typical energy of reaction": true, "the order of the bonds' tops": true, "the order of their energies of reaction": true}, "bonds": [{"cell": 1, "atoms_M_and_X": [8, 39], "chosen_for": "a low top", "outcome": "The path has 2 saddles.", "over_the_free_gas_and_the_bare_film_eV": {"before the top": {"r²SCAN+rVV10": -0.19, "r²SCAN": 0.14, "rev-vdW-DF2": -0.09, "PBE0-D3(BJ)": -0.17}, "top": {"r²SCAN+rVV10": 0.59, "r²SCAN": 0.93, "rev-vdW-DF2": 0.62, "PBE0-D3(BJ)": 0.57}, "products": {"r²SCAN+rVV10": 0.57, "r²SCAN": 0.71, "rev-vdW-DF2": 0.53, "PBE0-D3(BJ)": 0.45}}, "barrier_eV": {"r²SCAN+rVV10": 0.78, "r²SCAN": 0.79, "rev-vdW-DF2": 0.71, "PBE0-D3(BJ)": 0.74}, "r²SCAN+rVV10": {"zero-point_energies_to_add_eV": {"before the top": 0.05, "top": 0.16, "products": 0.06}, "top's_imaginary_wavenumber_with_the_rest_of_the_film_held_per_cm": 89, "each_step's_start,_saddle_and_end_over_the_path's_start,_at_the_search's_settings,_eV": [[0.0, 0.73, 0.66], [0.66, 0.8, 0.18]], "bare_film": {"M's_neighbours_Å": "O 1.61, O 1.61, O 1.61, O 1.62", "X's_neighbours_Å": "H 0.97, Si 1.61", "angles_at_X_from_M_degrees": [125], "distances_Å": {"M–X": 1.61}, "Bader_charges": {"M": 3.27, "X": -1.47}, "gap_at_Γ_eV": {"r²SCAN+rVV10": 6.21, "PBE0-D3(BJ)": 8.26}}, "before the top": {"distances_Å": {"M–X": 1.63, "M–Y": 4.46, "Y–H": 1.44, "X–H": 1.97}, "Bader_charges": {"M": 3.27, "X": -1.47, "Y": -0.2, "H": 0.22}, "Y's_neighbours_Å": "H 1.44", "gap_at_Γ_eV": {"r²SCAN+rVV10": 5.05, "PBE0-D3(BJ)": 6.77}}, "top": {"distances_Å": {"M–X": 1.97, "M–Y": 2.33, "Y–H": 2.49, "X–H": 0.97}, "Bader_charges": {"M": 3.16, "X": -1.34, "Y": -0.67, "H": 0.65}, "gap_at_Γ_eV": {"r²SCAN+rVV10": 4.99, "PBE0-D3(BJ)": 6.71}}, "products": {"distances_Å": {"M–Y": 2.17}, "Bader_charges": {"M": 3.16, "Y": -0.69}, "Y's_neighbours_Å": "Si 2.17", "gap_at_Γ_eV": {"r²SCAN+rVV10": 5.67, "PBE0-D3(BJ)": 7.4}}, "atoms_about_M_at_the_top_Å": "Si(M) 0.00 0.00 0.00; O -1.21 -0.07 1.08; O 1.33 0.35 0.90; O 0.36 -1.58 -0.37; O(X) 0.00 1.97 -0.10; Br(Y) -0.99 0.24 -2.09; H(H) -0.45 2.35 -0.87; H 0.89 2.39 -0.01; O 2.54 2.98 -0.19; O -2.31 3.51 -0.42; O 0.31 3.06 -3.15; Si -1.75 5.02 -0.67", "rates": {"25 °C": {"log10_prefactor_per_s": 10.1, "log10_rate_once_there_per_s": -3.1, "log10_rate_at_1_bar_per_s": -8.0, "its_range_over_the_methods": [-13.6, -7.5], "free_energy_of_reaction_eV": 0.63}, "400 °C": {"log10_prefactor_per_s": 11.1, "log10_rate_once_there_per_s": 5.2, "log10_rate_at_1_bar_per_s": -0.9, "its_range_over_the_methods": [-3.4, -0.7], "free_energy_of_reaction_eV": 0.61}, "900 °C": {"log10_prefactor_per_s": 11.3, "log10_rate_once_there_per_s": 8.0, "log10_rate_at_1_bar_per_s": 1.6, "its_range_over_the_methods": [0.2, 1.7], "free_energy_of_reaction_eV": 0.61}}}}, {"cell": 2, "atoms_M_and_X": [11, 37], "chosen_for": "being typical", "outcome": "The path has 2 saddles. The barrier counts from another minimum of the molecule's, which lies 0.05 eV under the path's start.", "over_the_free_gas_and_the_bare_film_eV": {"before the top": {"r²SCAN+rVV10": -0.44, "r²SCAN": -0.12, "rev-vdW-DF2": -0.39, "PBE0-D3(BJ)": -0.44}, "top": {"r²SCAN+rVV10": 0.97, "r²SCAN": 1.31, "rev-vdW-DF2": 1.0, "PBE0-D3(BJ)": 0.95}, "products": {"r²SCAN+rVV10": 0.68, "r²SCAN": 0.82, "rev-vdW-DF2": 0.65, "PBE0-D3(BJ)": 0.58}}, "barrier_eV": {"r²SCAN+rVV10": 1.41, "r²SCAN": 1.43, "rev-vdW-DF2": 1.39, "PBE0-D3(BJ)": 1.39}, "r²SCAN+rVV10": {"zero-point_energies_to_add_eV": {"before the top": 0.03, "top": 0.12, "products": 0.04}, "top's_imaginary_wavenumber_with_the_rest_of_the_film_held_per_cm": 108, "each_step's_start,_saddle_and_end_over_the_path's_start,_at_the_search's_settings,_eV": [[0.0, 0.94, 0.82], [0.82, 1.4, 0.58]], "bare_film": {"M's_neighbours_Å": "O 1.61, O 1.62, O 1.63, O 1.63", "X's_neighbours_Å": "H 0.97, Si 1.61", "angles_at_X_from_M_degrees": [121], "distances_Å": {"M–X": 1.61}, "Bader_charges": {"M": 3.25, "X": -1.47}, "gap_at_Γ_eV": {"r²SCAN+rVV10": 6.28, "PBE0-D3(BJ)": 8.32}}, "before the top": {"distances_Å": {"M–X": 1.6, "M–Y": 4.06, "Y–H": 1.43, "X–H": 4.8}, "Bader_charges": {"M": 3.25, "X": -1.47, "Y": -0.14, "H": 0.17}, "Y's_neighbours_Å": "H 1.43", "gap_at_Γ_eV": {"r²SCAN+rVV10": 5.71, "PBE0-D3(BJ)": 7.41}}, "top": {"distances_Å": {"M–X": 2.59, "M–Y": 2.21, "Y–H": 2.72, "X–H": 0.97}, "Bader_charges": {"M": 3.12, "X": -1.27, "Y": -0.66, "H": 0.61}, "gap_at_Γ_eV": {"r²SCAN+rVV10": 5.08, "PBE0-D3(BJ)": 6.83}}, "products": {"distances_Å": {"M–Y": 2.15}, "Bader_charges": {"M": 3.13, "Y": -0.66}, "Y's_neighbours_Å": "Si 2.15", "gap_at_Γ_eV": {"r²SCAN+rVV10": 5.55, "PBE0-D3(BJ)": 7.27}}, "atoms_about_M_at_the_top_Å": "Si(M) 0.00 0.00 0.00; O -0.78 0.86 -1.14; O 1.41 0.83 0.10; O 0.32 -1.46 -0.69; Br(Y) -0.28 -0.32 2.17; O(X) -2.56 -0.09 0.38; Si 1.73 -2.24 -0.74; Si 2.90 0.37 -0.26; H(H) -2.84 -0.32 1.27; H -3.20 -0.51 -0.24; O -2.84 2.72 1.24; O -2.93 -3.07 0.67; O -4.17 -1.63 -1.16", "rates": {"25 °C": {"log10_prefactor_per_s": 10.3, "log10_rate_once_there_per_s": -13.5, "log10_rate_at_1_bar_per_s": -13.7, "its_range_over_the_methods": [-19.0, -13.4], "free_energy_of_reaction_eV": 0.72}, "400 °C": {"log10_prefactor_per_s": 11.2, "log10_rate_once_there_per_s": 0.7, "log10_rate_at_1_bar_per_s": -2.7, "its_range_over_the_methods": [-5.3, -2.6], "free_energy_of_reaction_eV": 0.68}, "900 °C": {"log10_prefactor_per_s": 11.5, "log10_rate_once_there_per_s": 5.4, "log10_rate_at_1_bar_per_s": 1.0, "its_range_over_the_methods": [-0.5, 1.0], "free_energy_of_reaction_eV": 0.65}}}, "doubts": ["Some of these results are doubtful; see the notes after them."], "notes_on_the_results": {"doubts": ["With the gas taken from the path's start, the film relaxes to a form 0.10 eV over its first, so energies over the bare film may be too high by as much, and the barrier off by as much.", "The path's stretches weren't all joined by saddles' own descents, so it may have a further hump."]}}, {"cell": 2, "atoms_M_and_X": [20, 41], "chosen_for": "a low top", "outcome": "The path has one saddle. The barrier counts from another minimum of the molecule's, which lies 0.04 eV under the path's start.", "over_the_free_gas_and_the_bare_film_eV": {"before the top": {"r²SCAN+rVV10": -0.09, "r²SCAN": 0.23, "rev-vdW-DF2": 0.06, "PBE0-D3(BJ)": -0.08}, "top": {"r²SCAN+rVV10": 0.66, "r²SCAN": 0.99, "rev-vdW-DF2": 0.78, "PBE0-D3(BJ)": 0.66}, "products": {"r²SCAN+rVV10": 0.18, "r²SCAN": 0.31, "rev-vdW-DF2": 0.15, "PBE0-D3(BJ)": 0.05}}, "barrier_eV": {"r²SCAN+rVV10": 0.75, "r²SCAN": 0.76, "rev-vdW-DF2": 0.72, "PBE0-D3(BJ)": 0.74}, "r²SCAN+rVV10": {"zero-point_energies_to_add_eV": {"before the top": 0.05, "top": 0.14, "products": 0.05}, "top's_imaginary_wavenumber_with_the_rest_of_the_film_held_per_cm": 36, "bare_film": {"M's_neighbours_Å": "O 1.61, O 1.62, O 1.62, O 1.63", "X's_neighbours_Å": "H 0.96, Si 1.62", "angles_at_X_from_M_degrees": [124], "distances_Å": {"M–X": 1.62}, "Bader_charges": {"M": 3.26, "X": -1.48}, "gap_at_Γ_eV": {"r²SCAN+rVV10": 6.28, "PBE0-D3(BJ)": 8.32}}, "before the top": {"distances_Å": {"M–X": 1.62, "M–Y": 4.28, "Y–H": 1.43, "X–H": 2.93}, "Bader_charges": {"M": 3.26, "X": -1.46, "Y": -0.1, "H": 0.15}, "Y's_neighbours_Å": "H 1.43", "gap_at_Γ_eV": {"r²SCAN+rVV10": 5.92, "PBE0-D3(BJ)": 7.66}}, "top": {"distances_Å": {"M–X": 1.78, "M–Y": 2.75, "Y–H": 2.11, "X–H": 1.0}, "Bader_charges": {"M": 3.2, "X": -1.42, "Y": -0.67, "H": 0.67}, "gap_at_Γ_eV": {"r²SCAN+rVV10": 4.82, "PBE0-D3(BJ)": 6.45}}, "products": {"distances_Å": {"M–Y": 2.2}, "Bader_charges": {"M": 3.14, "Y": -0.69}, "Y's_neighbours_Å": "Si 2.20", "gap_at_Γ_eV": {"r²SCAN+rVV10": 5.99, "PBE0-D3(BJ)": 7.67}}, "atoms_about_M_at_the_top_Å": "Si(M) 0.00 0.00 0.00; O -0.39 -1.08 -1.12; O -1.24 0.92 0.47; O 0.87 1.12 -0.80; O(X) 1.49 -0.53 0.83; H(H) 1.32 -1.22 1.53; H 2.41 -0.38 0.50; Br(Y) -0.66 -1.65 2.09; O 4.10 0.08 0.18; O 4.16 -1.87 1.83; H -2.75 -1.44 4.17", "rates": {"25 °C": {"log10_prefactor_per_s": 10.4, "log10_rate_once_there_per_s": -2.2, "log10_rate_at_1_bar_per_s": -8.6, "its_range_over_the_methods": [-14.1, -8.6], "free_energy_of_reaction_eV": 0.24}, "400 °C": {"log10_prefactor_per_s": 11.0, "log10_rate_once_there_per_s": 5.4, "log10_rate_at_1_bar_per_s": -1.3, "its_range_over_the_methods": [-3.7, -1.3], "free_energy_of_reaction_eV": 0.22}, "900 °C": {"log10_prefactor_per_s": 11.1, "log10_rate_once_there_per_s": 7.9, "log10_rate_at_1_bar_per_s": 1.3, "its_range_over_the_methods": [-0.1, 1.3], "free_energy_of_reaction_eV": 0.2}}}}, {"cell": 2, "atoms_M_and_X": [24, 42], "chosen_for": "low products", "outcome": "The path has one saddle. With the rest of the film held, the reacting atoms have no unstable vibration at the top, so their softest stands in for it, and any rate is rougher.", "over_the_free_gas_and_the_bare_film_eV": {"before the top": {"r²SCAN+rVV10": -0.56, "r²SCAN": -0.26, "rev-vdW-DF2": -0.55, "PBE0-D3(BJ)": -0.59}, "top": {"r²SCAN+rVV10": 0.75, "r²SCAN": 1.06, "rev-vdW-DF2": 0.75, "PBE0-D3(BJ)": 0.72}, "products": {"r²SCAN+rVV10": 0.18, "r²SCAN": 0.3, "rev-vdW-DF2": 0.12, "PBE0-D3(BJ)": 0.06}}, "barrier_eV": {"r²SCAN+rVV10": 1.31, "r²SCAN": 1.33, "rev-vdW-DF2": 1.3, "PBE0-D3(BJ)": 1.31}, "r²SCAN+rVV10": {"zero-point_energies_to_add_eV": {"before the top": 0.05, "top": 0.16, "products": 0.05}, "bare_film": {"M's_neighbours_Å": "O 1.61, O 1.61, O 1.62, O 1.64", "X's_neighbours_Å": "H 0.97, Si 1.62", "angles_at_X_from_M_degrees": [118], "distances_Å": {"M–X": 1.62}, "Bader_charges": {"M": 3.25, "X": -1.46}, "gap_at_Γ_eV": {"r²SCAN+rVV10": 6.28, "PBE0-D3(BJ)": 8.32}}, "before the top": {"distances_Å": {"M–X": 1.63, "M–Y": 4.81, "Y–H": 1.44, "X–H": 1.93}, "Bader_charges": {"M": 3.25, "X": -1.47, "Y": -0.22, "H": 0.22}, "Y's_neighbours_Å": "H 1.44", "gap_at_Γ_eV": {"r²SCAN+rVV10": 5.18, "PBE0-D3(BJ)": 6.86}}, "top": {"distances_Å": {"M–X": 1.93, "M–Y": 2.43, "Y–H": 2.25, "X–H": 0.98}, "Bader_charges": {"M": 3.15, "X": -1.39, "Y": -0.68, "H": 0.66}, "gap_at_Γ_eV": {"r²SCAN+rVV10": 5.17, "PBE0-D3(BJ)": 6.85}}, "products": {"distances_Å": {"M–Y": 2.2}, "Bader_charges": {"M": 3.13, "Y": -0.69}, "Y's_neighbours_Å": "Si 2.20", "gap_at_Γ_eV": {"r²SCAN+rVV10": 5.8, "PBE0-D3(BJ)": 7.49}}, "atoms_about_M_at_the_top_Å": "Si(M) 0.00 0.00 0.00; O 0.73 -0.83 -1.20; O -1.43 -0.74 0.36; O 1.04 -0.51 1.18; O(X) 0.14 1.67 0.94; Br(Y) -0.87 1.62 -1.58; H(H) -0.26 2.41 0.43; H 1.08 1.94 1.26; Si 0.78 -0.62 2.75; Si 0.14 -1.36 -2.61; H -2.01 -0.98 -2.07; O -0.63 0.06 3.15; O -2.69 1.03 1.65; O 2.54 2.20 1.69; H 2.62 1.49 2.37; O -2.26 2.58 -3.93", "rates": {"25 °C": {"log10_prefactor_per_s": 9.7, "log10_rate_once_there_per_s": -12.3, "log10_rate_at_1_bar_per_s": -12.4, "its_range_over_the_methods": [-16.2, -12.2], "free_energy_of_reaction_eV": 0.24}, "400 °C": {"log10_prefactor_per_s": 10.5, "log10_rate_once_there_per_s": 0.7, "log10_rate_at_1_bar_per_s": -2.5, "its_range_over_the_methods": [-4.9, -2.4], "free_energy_of_reaction_eV": 0.22}, "900 °C": {"log10_prefactor_per_s": 10.7, "log10_rate_once_there_per_s": 5.0, "log10_rate_at_1_bar_per_s": 0.4, "its_range_over_the_methods": [-1.0, 0.5], "free_energy_of_reaction_eV": 0.2}}}}, {"cell": 3, "atoms_M_and_X": [32, 39], "chosen_for": "being typical", "outcome": "The path has one saddle. With the rest of the film held, the reacting atoms have no unstable vibration at the top, so their softest stands in for it, and any rate is rougher. M and X are still bonded at the path's end, so any barrier to their parting isn't included.", "over_the_free_gas_and_the_bare_film_eV": {"before the top": {"r²SCAN+rVV10": 0.79, "r²SCAN": 1.14, "rev-vdW-DF2": 0.8, "PBE0-D3(BJ)": 0.82}, "top": {"r²SCAN+rVV10": 0.9, "r²SCAN": 1.26, "rev-vdW-DF2": 0.92, "PBE0-D3(BJ)": 0.96}, "products": {"r²SCAN+rVV10": 0.44, "r²SCAN": 0.57, "rev-vdW-DF2": 0.45, "PBE0-D3(BJ)": 0.31}}, "barrier_eV": {"r²SCAN+rVV10": 0.12, "r²SCAN": 0.12, "rev-vdW-DF2": 0.12, "PBE0-D3(BJ)": 0.13}, "r²SCAN+rVV10": {"zero-point_energies_to_add_eV": {"before the top": 0.07, "top": 0.09, "products": 0.05}, "bare_film": {"M's_neighbours_Å": "O 1.61, O 1.62, O 1.63, O 1.64", "X's_neighbours_Å": "H 0.97, Si 1.61", "angles_at_X_from_M_degrees": [120], "distances_Å": {"M–X": 1.61}, "Bader_charges": {"M": 3.26, "X": -1.46}, "gap_at_Γ_eV": {"r²SCAN+rVV10": 6.12, "PBE0-D3(BJ)": 8.18}}, "before the top": {"distances_Å": {"M–X": 1.64, "M–Y": 3.25, "Y–H": 1.45, "X–H": 1.71}, "Bader_charges": {"M": 3.26, "X": -1.44, "Y": -0.25, "H": 0.27}, "Y's_neighbours_Å": "H 1.45", "gap_at_Γ_eV": {"r²SCAN+rVV10": 4.99, "PBE0-D3(BJ)": 6.73}}, "top": {"distances_Å": {"M–X": 1.72, "M–Y": 3.0, "Y–H": 1.84, "X–H": 1.1}, "Bader_charges": {"M": 3.25, "X": -1.42, "Y": -0.62, "H": 0.59}, "gap_at_Γ_eV": {"r²SCAN+rVV10": 4.44, "PBE0-D3(BJ)": 6.11}}, "products": {"distances_Å": {"M–Y": 2.17}, "Bader_charges": {"M": 3.15, "Y": -0.68}, "Y's_neighbours_Å": "Si 2.17", "gap_at_Γ_eV": {"r²SCAN+rVV10": 5.67, "PBE0-D3(BJ)": 7.4}}, "atoms_about_M_at_the_top_Å": "Si(M) 0.00 0.00 0.00; O -1.59 -0.14 -0.21; O 0.23 1.22 1.03; O 0.76 -1.34 0.50; O(X) 0.88 0.69 -1.30; H(H) 0.84 -0.10 -2.06; H 1.76 1.11 -1.08; Si 0.59 1.25 2.60; Br(Y) 0.05 -1.71 -2.46; O 3.35 1.52 -0.39; O 2.20 -0.94 -4.42; O -1.91 -3.35 -3.99", "rates": {"25 °C": {"log10_prefactor_per_s": 11.9, "log10_rate_once_there_per_s": 9.9, "log10_rate_at_1_bar_per_s": -12.1, "its_range_over_the_methods": [-18.2, -12.1], "free_energy_of_reaction_eV": 0.5}, "400 °C": {"log10_prefactor_per_s": 11.9, "log10_rate_once_there_per_s": 11.0, "log10_rate_at_1_bar_per_s": -3.1, "its_range_over_the_methods": [-5.8, -3.1], "free_energy_of_reaction_eV": 0.49}, "900 °C": {"log10_prefactor_per_s": 11.9, "log10_rate_once_there_per_s": 11.4, "log10_rate_at_1_bar_per_s": 0.0, "its_range_over_the_methods": [-1.5, 0.0], "free_energy_of_reaction_eV": 0.49}}}}, {"cell": 4, "atoms_M_and_X": [27, 40], "chosen_for": "being typical", "outcome": "The path has one saddle. The barrier counts from another minimum of the molecule's, which lies 1.04 eV under the path's start. With the rest of the film held, the reacting atoms have no unstable vibration at the top, so their softest stands in for it, and any rate is rougher.", "over_the_free_gas_and_the_bare_film_eV": {"before the top": {"r²SCAN+rVV10": -0.37, "r²SCAN": -0.05, "rev-vdW-DF2": -0.32, "PBE0-D3(BJ)": -0.34}, "top": {"r²SCAN+rVV10": 1.05, "r²SCAN": 1.39, "rev-vdW-DF2": 1.13, "PBE0-D3(BJ)": 1.06}, "products": {"r²SCAN+rVV10": 0.48, "r²SCAN": 0.61, "rev-vdW-DF2": 0.49, "PBE0-D3(BJ)": 0.36}}, "barrier_eV": {"r²SCAN+rVV10": 1.41, "r²SCAN": 1.44, "rev-vdW-DF2": 1.45, "PBE0-D3(BJ)": 1.41}, "r²SCAN+rVV10": {"zero-point_energies_to_add_eV": {"before the top": 0.05, "top": 0.14, "products": 0.04}, "bare_film": {"M's_neighbours_Å": "O 1.61, O 1.62, O 1.62, O 1.63", "X's_neighbours_Å": "H 0.98, Si 1.61", "angles_at_X_from_M_degrees": [125], "distances_Å": {"M–X": 1.61}, "Bader_charges": {"M": 3.26, "X": -1.48}, "gap_at_Γ_eV": {"r²SCAN+rVV10": 6.03, "PBE0-D3(BJ)": 8.08}}, "before the top": {"distances_Å": {"M–X": 1.61, "M–Y": 5.27, "Y–H": 1.45, "X–H": 4.41}, "Bader_charges": {"M": 3.26, "X": -1.5, "Y": -0.24, "H": 0.23}, "Y's_neighbours_Å": "H 1.45", "gap_at_Γ_eV": {"r²SCAN+rVV10": 5.33, "PBE0-D3(BJ)": 7.03}}, "top": {"distances_Å": {"M–X": 1.78, "M–Y": 2.52, "Y–H": 2.66, "X–H": 0.98}, "Bader_charges": {"M": 3.19, "X": -1.44, "Y": -0.69, "H": 0.7}, "gap_at_Γ_eV": {"r²SCAN+rVV10": 4.52, "PBE0-D3(BJ)": 6.2}}, "products": {"distances_Å": {"M–Y": 2.21}, "Bader_charges": {"M": 3.15, "Y": -0.7}, "Y's_neighbours_Å": "Si 2.21", "gap_at_Γ_eV": {"r²SCAN+rVV10": 5.94, "PBE0-D3(BJ)": 7.65}}, "atoms_about_M_at_the_top_Å": "Si(M) 0.00 0.00 0.00; O 0.19 -1.34 0.88; O 0.67 1.36 0.57; O 1.09 -0.14 -1.28; O(X) -1.26 -0.37 -1.21; H -1.04 -0.01 -2.13; H(H) -2.21 -0.53 -1.07; Br(Y) -2.05 0.77 1.25; Si 1.29 0.81 -2.56; Si 1.32 1.84 1.96; O -0.24 0.83 -3.22; H -1.83 1.91 3.16; O -3.43 -1.54 -2.15; H -2.97 -2.40 -2.23; O -4.33 -1.59 0.67; Si -3.83 -0.66 -3.46", "rates": {"25 °C": {"log10_prefactor_per_s": 10.4, "log10_rate_once_there_per_s": -13.5, "log10_rate_at_1_bar_per_s": -15.3, "its_range_over_the_methods": [-21.1, -15.3], "free_energy_of_reaction_eV": 0.52}, "400 °C": {"log10_prefactor_per_s": 11.2, "log10_rate_once_there_per_s": 0.6, "log10_rate_at_1_bar_per_s": -4.2, "its_range_over_the_methods": [-6.8, -4.2], "free_energy_of_reaction_eV": 0.48}, "900 °C": {"log10_prefactor_per_s": 11.4, "log10_rate_once_there_per_s": 5.3, "log10_rate_at_1_bar_per_s": -0.3, "its_range_over_the_methods": [-1.8, -0.3], "free_energy_of_reaction_eV": 0.44}}}, "doubts": ["Some of these results are doubtful; see the notes after them."], "notes_on_the_results": {"doubts": ["The path's stretches weren't all joined by saddles' own descents, so it may have a further hump."]}}], "run_times": ["r²SCAN+rVV10 relaxation of the film alone, in VASP, 5 runs (117 atoms): 204 to 357 s each on 16 vCPUs (AMD EPYC, Intel Xeon).", "a search for the reaction's paths with the learned potential PET-MAD and D3(BJ), 5 runs (119 atoms): 1,250 to 4,401 s each on 8 vCPUs (AMD EPYC, Intel Xeon).", "r²SCAN+rVV10 search for the saddle and its two sides, in VASP, with the learned potential PET-MAD choosing the steps, 6 runs (119 atoms): 1,227 to 9,817 s each on 16 vCPUs (AMD EPYC, Intel Xeon).", "r²SCAN+rVV10 relaxation of the products, in VASP, with the learned potential PET-MAD choosing the steps, 12 runs (116 atoms): 159 to 521 s each on 16 vCPUs (AMD EPYC, Intel Xeon).", "single points in r²SCAN+rVV10, then rev-vdW-DF2, then r²SCAN, then PBE0-D3(BJ), in VASP, 24 runs (2 to 119 atoms): 158 to 1,928 s each on 16 vCPUs (AMD EPYC, Intel Xeon).", "r²SCAN+rVV10 vibrations of the reacting atoms, by finite differences, in VASP, 24 runs (116 to 119 atoms): 587 to 2,360 s each on 16 vCPUs (AMD EPYC, Intel Xeon).", "r²SCAN+rVV10 single points with no spin, opposed spins and as a triplet, in VASP, 12 runs (116 to 119 atoms): 521 to 2,284 s each on 16 vCPUs (AMD EPYC, Intel Xeon).", "r²SCAN+rVV10 relaxation of the film once the gas is taken out, in VASP, with the learned potential PET-MAD choosing the steps, 6 runs (117 atoms): 252 to 647 s each on 16 vCPUs (AMD EPYC).", "r²SCAN+rVV10 relaxation and vibrations of the free gas, in VASP, 2 runs (2 to 3 atoms): 370 to 507 s each on 16 vCPUs (AMD EPYC, Intel Xeon)."]}